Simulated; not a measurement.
{"formula": "BaSrMgSb2", "space_group": "Cmc2_1", "property": "piezoelectric response", "method": {"name": "r²SCAN+rVV10, from the Berry phases and stresses of strained cells, the Born charges and the vibrations at Γ, at 0 K, with the response to a field in r²SCAN", "program": "dft", "known_error": "In our tests of r²SCAN on three crystals like wurtzite, d₃₃ was 2 to 20% from the measured one, and a soft crystal's coefficients, or those whose electrons' and atoms' parts largely cancel, can be much further off."}, "notes": ["The coefficients are the independent ones of one domain, in Voigt's notation, with x along a and y in the plane of a and b. e is for a held strain, and d for a free crystal. Both change sign in the inverted crystal.", "The values leave out spin–orbit coupling.", "The remaining notes are on the crystal's structure and ground state.", "Without spin–orbit coupling, a narrow gap in r²SCAN+rVV10 of a compound of Sb, Te, Hg or Tl can be too wide as well as too narrow.", "With spin–orbit coupling a gap in r²SCAN+rVV10 is usually too narrow, so it needn't be nearer the real one than the gap without."], "structure": {"cell": {"a": 4.859, "b": 18.619, "c": 7.819}, "sites": [["Ba", "4a", 0, 0.2013, 0], ["Sr", "4a", 0, 0.0248, 0.3027], ["Mg", "4a", 0, 0.4072, 0.1441], ["Sb", "4a", 0, 0.1652, 0.5544], ["Sb", "4a", 0, 0.4401, 0.5157]], "relaxed_in": "r²SCAN+rVV10", "starting_structure": "a calculated one, made by putting other elements into a structure from the Materials Project or the Crystallography Open Database and relaxing it with the learned potential PET-OMat"}, "values": {"largest_longitudinal_e_C_per_m2": 0.74, "largest_longitudinal_d_pC_per_N": 34.3, "largest_shear_d_pC_per_N": 43.6, "size_of_hydrostatic_d_pC_per_N": 12.3, "largest_longitudinal_g_mV_m_per_N": 196, "largest_thickness_coupling_k2_percent": 9.8, "largest_shear_thickness_coupling_k2_percent": 15.2, "largest_clamped_film_e31f_C_per_m2": 0.96, "largest_harvesting_figure_GPa": 5.9, "e_C_per_m2": {"e15": 0.06, "e24": 0.21, "e31": -0.01, "e32": 0.5, "e33": -0.74}, "d_pC_per_N": {"d15": 2.0, "d24": 12.8, "d31": 3.1, "d32": 18.9, "d33": -34.3}, "elastic_constants_GPa": {"C11": 78.5, "C12": 28.4, "C13": 23.1, "C22": 61.9, "C23": 22.0, "C33": 35.7, "C44": 16.7, "C55": 28.1, "C66": 34.2}}, "ground_state": {"method": "r²SCAN+rVV10", "program": "dft", "energy_above_hull_meV_per_atom": 0, "magnetic_order": "none"}, "notes_on_the_results": {"notes": ["The longitudinal e is largest in size along c, at −0.74 C/m². Of that, −0.09 comes from the electrons with the atoms held, and −0.65 from the atoms' shifts, to which the vibration at 56 cm⁻¹ (60% Ba and 35% Sb, by kinetic energy) gives −0.40.", "A plate's most nearly longitudinal thickness vibration has a coupling k² of up to 9.8%, with the plate's normal along c. Along it, the static permittivity with the cell held is 15.8, and the stiffness against stretching is 36 GPa. A shear thickness vibration's k² is up to 15.2%, with the normal along (x, y, z) = (0.00, 0.51, 0.86). Its motion is along (x, y, z) = (0.00, 0.74, −0.67), with an e of 0.56 C/m² in size and a stiffness at zero field of 12.6 GPa. The static permittivity along that normal is 15.8.", "In a film that its substrate holds in the plane, the transverse coefficient e₃₁,f, which is the charge on its faces for a stretch in the plane, is up to 0.96 C/m² in size, with the film's normal along c. With that normal, e₃₁,f is +0.96 C/m² for a stretch along (x, y, z) = (0.00, 1.00, 0.00), against +0.46 for one across that. Of the +0.96, +0.07 comes from the electrons with the atoms held, and +0.89 from the atoms' shifts, to which the vibration at 56 cm⁻¹ (60% Ba and 35% Sb, by kinetic energy) gives +0.50. The harvesting figure e₃₁,f²/ε is up to 5.9 GPa, with the normal along c, where the film's relative permittivity is 17.5.", "In size, the largest longitudinal d is 34.3 pC/N, along c. The largest voltage coefficient g of a plate with electrodes on its faces, which is d over the free crystal's permittivity, both along its normal, is 196 mV m/N, along c. The largest shear coefficient of any cut is 43.6 pC/N in size, with the field along (x, y, z) = (0.00, 0.55, 0.84), and the shear in a plane that contains the field. The hydrostatic coefficient, which is the polarisation that an equal pressure on all sides gives, is 12.3 pC/N in size. For a field along the polar axis, in whichever sense gives the larger result, the least of the three principal strain coefficients is −18.9 pC/N."]}, "run_times": {"this_property": ["r²SCAN+rVV10 finite-difference Γ-point phonons with their ground state (10 atoms, 80 k-points): 1.7 min on 16 vCPUs (AMD EPYC).", "r²SCAN DFPT permittivity and Born charges with their ground state (10 atoms, 80 k-points, further k-points of its own for the field's response): 88 s on 16 vCPUs (AMD EPYC).", "r²SCAN+rVV10 single point with Berry-phase polarisation, 7 runs (10 atoms, 245 k-points): 11 to 24 s each on 16 vCPUs (AMD EPYC), summing to 2.0 min.", "Together these used 83 vCPU-minutes."]}}